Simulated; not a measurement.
{"formula": "Nb3Se5Cl7", "space_group": "P2_1/m", "property": "relaxed structure and ground state", "method": {"name": "PBEsol", "program": "VASP 6.6.1", "in_general": "The crystal is relaxed with density functional theory in VASP, a plane-wave PAW code, using PBEsol, a GGA functional, with spin. DFT starts from a learned potential's guess (PET-MAD or PET-OMat) where that lies near the starting structure, and from the starting structure too where the guess goes far. A few collinear magnetic orders are tried wherever a moment survives, and the relaxation keeps the starting symmetry unless such an order lowers it. All this is at 0 K, for perfectly ordered crystals, without zero-point energy, spin–orbit coupling, a Hubbard U or long-range dispersion forces. VASP gives the energies, forces and stresses, and our own optimiser moves the atoms and the cell, with the stress corrected for the finite cutoff."}, "values": {"volume_Å3_per_atom": 25.9, "density_g_per_cm3": 3.94, "formation_energy_eV_per_atom": -1.051, "band_gap_eV": 0.86, "least_direct_gap_eV": 0.88, "magnetic_order": "none"}, "structure": {"cell": {"a": 7.961, "b": 12.532, "c": 8.294, "beta": 110.14}, "sites": [["Nb", "2e", 0.1033, 0.25, 0.0126], ["Nb", "4f", 0.4748, 0.1106, 0.4395], ["Se", "2e", 0.0795, 0.25, 0.731], ["Se", "4f", 0.2184, 0.5321, 0.3642], ["Se", "4f", 0.323, 0.0266, 0.6447], ["Cl", "2e", 0.2157, 0.25, 0.3639], ["Cl", "2e", 0.5549, 0.25, 0.6787], ["Cl", "2e", 0.6645, 0.25, 0.3611], ["Cl", "4f", 0.0955, 0.6171, 0.9776], ["Cl", "4f", 0.3493, 0.1161, 0.1047]], "relaxed_in": "PBEsol", "starting_structure": "a measured one from the Crystallography Open Database", "before_relaxation": {"space_group": "P2_1/m", "cell": {"a": 7.599, "b": 12.675, "c": 8.051, "beta": 106.27}, "sites": [["Nb", "2e", 0.0939, 0.25, 0.0223], ["Nb", "4f", 0.4767, 0.11, 0.4392], ["Se", "2e", 0.0697, 0.25, 0.7369], ["Se", "4f", 0.213, 0.5303, 0.3756], ["Se", "4f", 0.315, 0.0265, 0.657], ["Cl", "2e", 0.2108, 0.25, 0.375], ["Cl", "2e", 0.5545, 0.25, 0.6819], ["Cl", "2e", 0.6762, 0.25, 0.3532], ["Cl", "4f", 0.1094, 0.6164, 0.9596], ["Cl", "4f", 0.354, 0.1182, 0.0983]]}}, "measured": ["Measured at an unlisted temperature: a = 7.599 Å, b = 12.675 Å, c = 8.051 Å and β = 106.27° (Rijnsdorp and Jellinek, Journal of Solid State Chemistry 28, 149, 1979; COD 1525157). The relaxed volume is 4.4% larger. In the measured cell, the relaxed fractional coordinates put every atom within 0.21 Å of its measured place."], "notes_on_the_results": {"notes": ["Relaxed Nb₃Se₅Cl₇: space group P2_1/m, 30 atoms in the primitive cell, 25.90 Å³ per atom, 3.94 g/cm³", "Neighbours: Nb1 has 1 Se at 2.28 Å and 5 Cl (2 at 2.32, 2 at 2.49 and 1 at 2.74 Å) [NbSeCl₅ octahedron, uneven bonds, angles 75 to 103°]. Nb2 has 4 Cl (1 at 2.54, 1 at 2.55 and 2 at 2.61 Å), 4 Se (1 at 2.61 and 3 at 2.62 Å) and 1 Nb at 2.93 Å. Se1 has 1 Nb at 2.28 Å. Se2 and Se3 have 1 Se at 2.31 Å and 2 Nb at 2.61 to 2.62 Å. Cl1 has 3 Nb (2 at 2.61 and 1 at 2.74 Å). Cl2, Cl3 and Cl5 have 2 Nb at 2.49 to 2.61 Å (86 to 108° apart). Cl4 has 1 Nb at 2.32 Å.", "The strongest bonds, judged by their lengths, form chains, and the shortest contact between those is Se–Cl at 3.20 Å.", "Formation energy: −1.051 eV per atom, from bcc Nb (space group Im-3m), trigonal Se (space group P3_121) and Cl₂ molecules.", "Magnetism: no moments. No lower state came from starting with parallel or opposed spins.", "Band gap (PBEsol): 0.86 eV, indirect, from the zone-boundary point k = (0.5, 0, 0) to the zone-boundary point k = (0, 0, 0.5). The least direct gap is 0.88 eV, at the zone-boundary point k = (0.5, 0, 0). Here k is in the reciprocal axes of the conventional cell."]}, "run_times": {"this_calculation": ["VASP, PBEsol single point, 4 runs (30 atoms): from 2.8 min (12 k-points, spin-polarised, light settings) to 6.0 min (32 k-points) on 32 vCPUs, summing to 15 min.", "The learned potential PET-OMat, finite-difference Hessian to precondition DFT's relaxation, 3 runs (30 atoms): 10 to 17 s each on 4 vCPUs (Intel Xeon), summing to 39 s.", "VASP, PBEsol relaxation, 3 runs (30 atoms): from 6.8 min (12 k-points, 3 steps) to 17 min (8 k-points, 8 steps) on 32 vCPUs, summing to 37 min.", "VASP, PBEsol single point with band energies (30 atoms, 32 k-points, bands at 151 k-points): 21 min on 32 vCPUs (AMD EPYC).", "Together these used 39 vCPU-hours."]}}